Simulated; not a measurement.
{"formula": "Ti2Nb2Ni2C", "space_group": "I-4m2", "property": "orbital make-up of the electronic states", "method": {"name": "r²SCAN, with Löwdin's projections of the states", "program": "our DFT code", "known_error": "In our tests on 61 crystals, our DFT code and VASP agreed within 0.05 eV on a centre and 1 point on a share nine times in ten, but another choice of orbitals often changes a share by 10 to 60% of itself, and typically moves a centre by 0.1 eV, or by 0.3 for an early metal's d and 0.7 for a metal's p."}, "notes": ["Our DFT code projects the states on free atoms' orbitals, made orthogonal by Löwdin's method, and our own script averages over energy, so counts and shares are approximate.", "A shell's centre is the mean energy of the middle 80% of its filled states, over all its element's atoms, and its marks are the means around their 10% and 90% points. Its count includes its share of the bonds, so a formally empty shell has one too.", "Energies are from the Fermi level, and states are counted down to −12 eV, or −17 for Ti 3d, Nb 4d and C 2p. A shell may have gaps between its marks, so its centre is a mean and needn't be a level. Weight in a distant band can pull a mark far out, and the centre too.", "Densities of states are of both spins, and are converged to about 5%, except beside narrow peaks and in dips. Those at the Fermi level are averaged over about 0.1 eV, so beside a steep edge they take in its tail.", "The rest of the states lies in shells that aren't named, such as most elements' outer s, or in no orbital, as between the atoms. Most metals' empty p shells aren't projected on, so their neighbours' counts and shares take in part of that weight."], "caution": "The crystal's structure or ground state is in some doubt; see the notes after the results.", "values": {"filled_shells": {"Ti 3d": {"electrons_per_atom": 2.9, "centre_eV": -1.96, "lower_mark_eV": -4.2, "upper_mark_eV": -0.3}, "Nb 4d": {"electrons_per_atom": 4.2, "centre_eV": -2.4, "lower_mark_eV": -5.7, "upper_mark_eV": -0.3}, "Ni 3d": {"electrons_per_atom": 8.8, "centre_eV": -2.25, "lower_mark_eV": -3.3, "upper_mark_eV": -1.0}, "C 2p": {"electrons_per_atom": 3.3, "centre_eV": -3.91, "lower_mark_eV": -5.4, "upper_mark_eV": -2.0}}, "states_at_the_fermi_level_per_eV_per_atom": 0.9, "mean_states_per_eV_per_atom_in_ranges_from_the_fermi_level": {"−1.5 to 0 eV": 0.89, "−0.3 to 0 eV": 0.98, "0 to 0.3 eV": 0.79, "0 to 1.5 eV": 0.63}, "shares_at_the_fermi_level_percent": {"Nb 4d": 34, "Ti 3d": 30, "Ni 3d": 22, "C 2p": 1, "the rest": 12}, "states_at_the_fermi_level_per_eV_per_atom_of_its_element": {"Ti 3d": 0.95, "Nb 4d": 1.08, "Ni 3d": 0.71, "C 2p": 0.088}}, "structure": {"cell": {"a": 8.16, "c": 11.458}, "sites": [["Ti", "8g", 0.1878, 0.1878, 0], ["Ti", "8i", 0.2433, 0, 0.3677], ["Nb", "4e", 0, 0, 0.1782], ["Nb", "4f", 0, 0.5, 0.0617], ["Nb", "8h", 0.1809, 0.6809, 0.25], ["Ni", "8i", 0.1597, 0, 0.575], ["Ni", "8i", 0.3395, 0, 0.1623], ["C", "8i", 0.2506, 0, 0.8796]], "relaxed_in": "r²SCAN", "starting_structure": "a calculated one from the Materials Project"}, "ground_state": {"method": "r²SCAN", "program": "our DFT code", "energy_above_hull_meV_per_atom": 8, "magnetic_order": "antiferromagnetic", "kind_of_order_is_decided_in_this_method": false}, "notes_on_the_results": {"notes": ["Within 1.5 eV of the Fermi level the density of states, per eV and atom and averaged over about 0.1 eV, is highest (1.05) at +0.40 eV. Within 1.5 eV of the Fermi level it is lowest (0.38) at +0.75 eV.", "The remaining notes are on the crystal's structure and ground state.", "The magnetic order is undecided, since the lowest states are too close to rank with confidence. DFT often gives a metal weak moments that the real one lacks, so this one's may not be real."]}, "run_times": {"this_property": ["Our DFT code, r²SCAN single point with density of states (56 atoms, 75 k-points, 384-point k-mesh for the density of states, spin-polarised): 42 min on 16 vCPUs (Intel Xeon)."]}}